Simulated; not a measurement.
{"formula": "Ti4C2BiAs", "space_group": "P-6m2", "property": "orbital make-up of the electronic states", "method": {"name": "r²SCAN, with Löwdin's projections of the states", "program": "our DFT code", "known_error": "In our tests on 61 crystals, our DFT code and VASP agreed within 0.05 eV on a centre and 1 point on a share nine times in ten, but another choice of orbitals often changes a share by 10 to 60% of itself, and typically moves a centre by 0.1 eV, or by 0.3 for an early metal's d and 0.7 for a metal's p."}, "notes": ["Our DFT code projects the states on free atoms' orbitals, made orthogonal by Löwdin's method, and our own script averages over energy, so counts and shares are approximate.", "A shell's centre is the mean energy of the middle 80% of its filled states, over all its element's atoms, and its marks are the means around their 10% and 90% points. Its count includes its share of the bonds, so a formally empty shell has one too.", "Energies are from the Fermi level, and states are counted down to −17 eV. A shell may have gaps between its marks, so its centre is a mean and needn't be a level. Weight in a distant band can pull a mark far out, and the centre too.", "Densities of states are of both spins, and are converged to about 5%, except beside narrow peaks and in dips. Those at the Fermi level are averaged over about 0.1 eV, so beside a steep edge they take in its tail.", "The rest of the states lies in shells that aren't named, such as most elements' outer s, or in no orbital, as between the atoms. Most metals' empty p shells aren't projected on, so their neighbours' counts and shares take in part of that weight.", "These states are calculated without spin–orbit coupling, which would split Bi 6p."], "values": {"filled_shells": {"Ti 3d": {"electrons_per_atom": 2.9, "centre_eV": -2.52, "lower_mark_eV": null, "upper_mark_eV": -0.3}, "C 2p": {"electrons_per_atom": 3.4, "centre_eV": -3.49, "lower_mark_eV": -5.0, "upper_mark_eV": -2.6}, "Bi 6s": {"electrons_per_atom": 1.7, "centre_eV": -11.88, "lower_mark_eV": -14.2, "upper_mark_eV": -6.8}, "Bi 6p": {"electrons_per_atom": 3.5, "centre_eV": -3.99, "lower_mark_eV": null, "upper_mark_eV": -1.4}, "As 4s": {"electrons_per_atom": 1.6, "centre_eV": -11.13, "lower_mark_eV": -12.6, "upper_mark_eV": -8.4}, "As 4p": {"electrons_per_atom": 3.7, "centre_eV": -3.24, "lower_mark_eV": -5.5, "upper_mark_eV": -0.8}}, "states_at_the_fermi_level_per_eV_per_atom": 0.51, "mean_states_per_eV_per_atom_in_ranges_from_the_fermi_level": {"−1.5 to 0 eV": 0.43, "−0.3 to 0 eV": 0.54, "0 to 0.3 eV": 0.45, "0 to 1.5 eV": 0.61}, "shares_at_the_fermi_level_percent": {"Ti 3d": 78, "Bi 6p": 9, "As 4p": 5, "C 2p": 3, "Bi 6s": 1, "the rest": 3}, "states_at_the_fermi_level_per_eV_per_atom_of_its_element": {"Ti 3d": 0.79, "C 2p": 0.058, "Bi 6s": 0.046, "Bi 6p": 0.39, "As 4s": 0.008, "As 4p": 0.22}}, "structure": {"cell": {"a": 3.248, "c": 12.745}, "sites": [["Ti", "2g", 0, 0, 0.3575], ["Ti", "2h", "1/3", "2/3", 0.1858], ["C", "2i", "2/3", "1/3", 0.2678], ["Bi", "1a", 0, 0, 0], ["As", "1d", "1/3", "2/3", 0.5]], "relaxed_in": "r²SCAN", "starting_structure": "a calculated one from the Open Quantum Materials Database"}, "ground_state": {"method": "r²SCAN", "program": "our DFT code", "energy_above_hull_meV_per_atom": 88, "magnetic_order": "none"}, "notes_on_the_results": {"notes": ["Part of Ti 3d lies far down, among the s bands, which pull its lower mark down to −7.0 eV, so that isn't given as a value.", "Part of Bi 6p lies far down, among the s bands, which pull its lower mark down to −7.8 eV, so that isn't given as a value.", "Within 1.5 eV of the Fermi level the density of states, per eV and atom and averaged over about 0.1 eV, is highest (0.89) at +0.65 eV. Within 1.5 eV of the Fermi level it is lowest (0.24) at −1.40 eV."]}, "run_times": {"this_property": ["Our DFT code, r²SCAN single point with density of states (8 atoms, 507 k-points, 3,174-point k-mesh for the density of states): 85 s on 4 vCPUs (Intel Xeon)."]}}